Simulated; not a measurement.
{"formula": "Co2HfAl", "space_group": "Fm-3m", "property": "Bader charges", "method": {"name": "r²SCAN, with Bader's analysis of the density", "program": "our DFT code", "known_error": "In our tests on over 100 crystals, our DFT code's and VASP's mean charges of an element differed by 0.01 e in the median, and by about 0.3 e at most, in perchlorates, where our DFT code's match a calculation with all the electrons."}, "notes": ["A Bader charge is not an oxidation state: in a salt it's usually smaller, and in an alloy it also counts how the atoms share the space.", "Our own script averages the atoms' charges, and gives any maximum of the density on a bond between two like atoms of a non-metal or metalloid to those atoms.", "Electrons between the atoms, as in an electride, count as an atom's unless the density has a maximum there.", "The values leave out spin–orbit coupling.", "The remaining notes are on the crystal's structure and ground state.", "r²SCAN can give a metal moments that are too large, or that the real one lacks, and can choose the wrong order."], "caution": "The crystal's structure or ground state is in some doubt; see the notes after the results.", "values": {"mean_charges_e": {"Co": -1.42, "Hf": 1.44, "Al": 1.4}, "mean_basin_volumes_Å3": {"Co": 17.0, "Hf": 12.7, "Al": 8.1}}, "structure": {"cell": {"a": 6.029}, "sites": [["Co", "8c", 0.25, 0.25, 0.25], ["Hf", "4a", 0, 0, 0], ["Al", "4b", 0.5, 0.5, 0.5]], "relaxed_in": "r²SCAN", "starting_structure": "a calculated one from the Materials Project"}, "ground_state": {"method": "r²SCAN", "program": "our DFT code", "energy_above_hull_meV_per_atom": 0, "magnetic_order": "antiferromagnetic"}, "notes_on_the_results": {"notes": ["The remaining notes are on the crystal's structure and ground state.", "In its magnetic order, a distortion strains the crystal by up to 2.1%, which is averaged out in the structure that is given."]}, "run_times": {"this_property": ["Our DFT code, r²SCAN single point with Bader charges (8 atoms, 768 k-points, spin-polarised): 50 s on 4 vCPUs (AMD EPYC)."]}}